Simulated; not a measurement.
{"subject": "A step of wet etching: the Si–O bond of Si(OSiH₃)(OH)F–OSiH₃, attacked in water by HF with H₃PO₄, with 3 further water molecules", "context": "The cluster is a free molecule that stands for one site of SiO₂, with no lattice to hold it. The etchant is met in hot phosphoric acid with a fluoride. Clusters and etchants are crossed systematically, so this needn't be a workable etch, and one step's rate isn't a film's etch rate.", "cluster_smiles": "O[Si:1](F)(O[SiH3])[O:2][SiH3]", "etchant_smiles": "[FH:3].OP(O)(O)=O", "numbered_atoms": "1 is the centre, 2 leaves it, and 3 or an atom like it attacks. Protons on N, O, S and halogens are free to move, so the names are of the starting forms.", "total_charge": 0, "method": {"search": "A learned potential (OrbMol-v2), with a correction for the solvent that we fitted to DFT, searched at random for the complexes, intermediates and saddles, with protons passing directly or by way of the other molecules. It kept only paths on which the named etchant breaks the named bond, though a water may bind the centre too, and which leave the cluster's other bonds whole. So an attack by another of the molecules, on another bond or on a capping group may be faster. Most of that search ran on a quicker network that we taught to copy the potential, which then refined the lowest. All structures are closed shells, so no path by way of radicals, or of the solid's own electrons and holes, was searched.", "structures_and_vibrations": "B3LYP-D4 in PySCF, in a C-PCM continuum of water with SMD's radii (but at least 2 Å for metals), then converged the lowest candidates, followed each saddle downhill to both its ends by relaxations in short steps, and gave the vibrations, by differences of its forces. Its basis is def2-SVP on H to F, and def2-TZVP on heavier atoms without the main groups' f functions, with diffuse functions on N, chalcogens and halogens. Every structure, vibration and energy here is from DFT or beyond. ", "energies": "Final energies are single points by PySCF, in the def2-TZVPD basis with density fitting, in SMD's continuum of water at 25 °C, with SMD18's radii for Br and I and at least 2 Å for each metal. Elements past Kr have def2's scalar-relativistic core potentials, and there is no other relativity, no spin–orbit coupling and no counterpoise correction. The second continuum is C-PCM, with 1.2 times the van der Waals radii (1.32 Å for H, and at least 2.4 Å for metals) and no surface tensions. The values in a vacuum are on the same structures. There most ions with two or more negative charges don't bind their last electrons, which only the basis holds in. CCSD(T) is a composite estimate of its basis limit in a vacuum, with ωB97M-V's solvation energy added: Hartree–Fock in quadruple zeta, MP2's correlation extrapolated from triple and quadruple zeta (both by PySCF), and Psi4's DLPNO-CCSD(T) less its local MP2 in triple zeta, with its normal cut-offs, but for a tight one on pairs and looser ones on triples. The bases are jun-cc-pV(n+d)Z for H, B to F and Al to Cl, cc-pwCVnZ for the d block, and aug-cc-pwCVnZ less its highest diffuse shell for the heavier p block, with core potentials from Cu on. The d block's outer cores and the heavier p block's d shells are correlated, and other cores are frozen. On 14 small reactions of ours, the local approximation was 0.014 eV (0.6% of their mean size) from canonical CCSD(T) on average, and at most 0.04 eV (3%), and bound every complex a little too weakly.", "charges_and_bond_orders": "Charges, Wiberg's bond orders (both in intrinsic atomic orbitals) and frontier levels are ωB97M-V's in SMD. Atoms are numbered by their lines in that point's own structure, and angles are in degrees.", "free_energies": "A free energy adds to each method's energy the zero-point and thermal terms of a rigid rotor and harmonic oscillator, with Grimme's free-rotor entropy for soft modes, at 1 mol/L. Each state is the lowest arrangement that was found for it, with no symmetry number or entropy of conformers, so values are for one bond. Changes of conformer and of hydrogen bonds, the moves of protons away from an intermediate's centre or within the reactants' and products' complexes, and a metal's uptake of water are all taken to be fast.", "barriers_and_rates": "The barrier is the largest rise in free energy along the path, from the separate reactants, their complex, or any intermediate that is reached before that rise's top. B3LYP-D4, with estimated thermal terms, judges which minima off the path are so reached. But where such a minimum seemed deep enough to raise the barrier, and its way in lay within about 30 kJ/mol of that top, ωB97M-V at 25 °C settles it for all methods. Every method's barrier is along the path that is lowest by ωB97M-V, which needn't be its own lowest. Rates are Eyring's, with no tunnelling or recrossing. The continuum is that of pure water at 25 °C at every temperature, which is a rough stand-in for a hot or concentrated bath, and its own entropy is counted in the energy. Bringing molecules together costs a gas's entropy here, so a barrier from the separate reactants probably grows too fast with temperature, by roughly 15 kJ/mol in 100 K, and these rates give no reliable activation energy."}, "known_errors": "These calculations missed their check against measurements, in every method. On 31 measured rates of molecules in water, ωB97M-V's barriers are 13 kJ/mol (17%) off on average, which is over a hundredfold in rate. It orders 49 of 53 clearly different pairs of molecules' rates rightly, but its differences are about as far off as the measured ones are large. Against 19 etch rates of Si, Ge and their compounds, each taken as one site's barrier, it's 27 kJ/mol (30%) off, and orders only 16 of 21 clear pairs rightly, so it doesn't predict selectivities. Its 22 activation energies are 30 kJ/mol (51%) too low on average. No molecule tested an oxidation, fluoride's attack on Si, or any bond of Si or Ge but Si–O, and nothing tested HfO₂, ZrO₂, a low-k film or any III–V compound but AlN. For Si–O bonds, ωB97M-V's barriers are 13 kJ/mol (19%) too high on average for four methylsiloxanes with H₃O⁺ and OH⁻, but 30 (30%) too low against six etch rates of silica. In our own tests, three new searches in place of the one, with an earlier and less thorough way of following them up, moved 102 barriers by 4 kJ/mol (6%) on average, 13 of them by over 10, and by at most 26. Converging and vibrating the structures again in a triple-zeta basis on every atom moved 21 smaller cases' barriers by 1.2 kJ/mol (1.4%) on average, and by at most 4. The forces leave out the grid's response. Adding it, on a finer grid, moved 34 structures' free energies by 0.3 kJ/mol on average (0.4% of a typical barrier), and by at most 3.", "separate_reactants": {"about": "The zero of every level is the cluster alone at 1 mol/L, and the etchant together with its waters at 1 mol/L, each in the continuum. That leaves out the coming together of HF and H₃PO₄ from a dilute bath, whose free energy is +3 kJ/mol by ωB97M-V at 1 mol/L, from three waters round each.", "cluster": {"centre": "Si2", "centre's_charge": 2.02, "centre's_neighbours": [{"atoms": "Si2–O6", "group": "O(Si), which leaves", "length_ang": 1.603, "bond_order": 0.75, "charge": -1.02, "hydrogen_bonds_accepted": 0}, {"atoms": "Si2–O1", "group": "OH", "length_ang": 1.622, "bond_order": 0.77, "charge": -0.91, "hydrogen_bonds_accepted": 0, "angle_from_the_leaving_atom": 109}, {"atoms": "Si2–F3", "group": "F", "length_ang": 1.608, "bond_order": 0.62, "charge": -0.58, "hydrogen_bonds_accepted": 0, "angle_from_the_leaving_atom": 107}, {"atoms": "Si2–O4", "group": "O(Si)", "length_ang": 1.606, "bond_order": 0.75, "charge": -1.02, "hydrogen_bonds_accepted": 0, "angle_from_the_leaving_atom": 113}], "highest_filled_eV": -11.228, "lowest_empty_eV": 0.647}, "etchant_with_its_waters": {"molecules": "H₃PO₄ + HF + 3 H₂O", "highest_filled_eV": -11.449}}, "mechanism": "associative: the centre takes a new group, and the bond breaks afterwards", "lowest_path_found": [{"point": "the reactants' complex", "molecules": "Si₃H₇O₃F + H₃PO₄ + HF + 3 H₂O", "free_energy_at_25_C_kJ_per_mol": {"ωB97M-V": 27.1, "PBE0-D3(BJ)": 22.8, "r²SCAN-D4": 19.7, "LC-ωPBE-D3(BJ)": 26.1, "ωB97M-V in C-PCM": 28.4}, "energy_without_thermal_terms_by_ωB97M-V_kJ_per_mol": -39.9, "centre": "Si2", "centre's_charge": 2.01, "centre's_neighbours": [{"atoms": "Si2–O6", "group": "O(Si), which leaves", "length_ang": 1.604, "bond_order": 0.75, "charge": -1.02, "hydrogen_bonds_accepted": 0}, {"atoms": "Si2–O1", "group": "OH", "length_ang": 1.619, "bond_order": 0.77, "charge": -0.9, "hydrogen_bonds_accepted": 1, "angle_from_the_leaving_atom": 112}, {"atoms": "Si2–F3", "group": "F", "length_ang": 1.612, "bond_order": 0.62, "charge": -0.59, "hydrogen_bonds_accepted": 0, "angle_from_the_leaving_atom": 107}, {"atoms": "Si2–O4", "group": "O(Si)", "length_ang": 1.6, "bond_order": 0.75, "charge": -1.02, "hydrogen_bonds_accepted": 0, "angle_from_the_leaving_atom": 114}]}, {"point": "saddle 1", "what": "Between the two ends of its descents, Si2–F8 forms and H26 moves from F8 to O11.", "unstable_mode_per_cm": "229i", "that_mode_mostly_changes": ["Si2–F8", "F8–H26", "O11–H26"], "free_energy_at_25_C_kJ_per_mol": {"ωB97M-V": 37.8, "PBE0-D3(BJ)": 41.8, "r²SCAN-D4": 31.2, "LC-ωPBE-D3(BJ)": 40.1, "ωB97M-V in C-PCM": 39.7}, "energy_without_thermal_terms_by_ωB97M-V_kJ_per_mol": -19.5, "centre": "Si2", "centre's_charge": 1.97, "centre's_neighbours": [{"atoms": "Si2–O6", "group": "O(Si), which leaves", "length_ang": 1.625, "bond_order": 0.73, "charge": -1.01, "hydrogen_bonds_accepted": 0}, {"atoms": "Si2–O1", "group": "OH", "length_ang": 1.648, "bond_order": 0.71, "charge": -0.86, "hydrogen_bonds_accepted": 1, "angle_from_the_leaving_atom": 119}, {"atoms": "Si2–F3", "group": "F", "length_ang": 1.647, "bond_order": 0.57, "charge": -0.62, "hydrogen_bonds_accepted": 0, "angle_from_the_leaving_atom": 97}, {"atoms": "Si2–O4", "group": "O(Si)", "length_ang": 1.623, "bond_order": 0.74, "charge": -1.01, "hydrogen_bonds_accepted": 0, "angle_from_the_leaving_atom": 119}, {"atoms": "Si2–F8", "group": "F", "length_ang": 2.198, "bond_order": 0.2, "charge": -0.59, "hydrogen_bonds_accepted": 1, "angle_from_the_leaving_atom": 82}], "other_changing_bonds": [{"atoms": "F8–H26", "length_ang": 1.259, "bond_order": 0.3}, {"atoms": "O11–H26", "length_ang": 1.105, "bond_order": 0.53}]}, {"point": "intermediate 1", "what": "an adduct", "molecules": "Si₃H₇O₃F₂⁻ + H₄PO₄⁺ + 3 H₂O", "free_energy_at_25_C_kJ_per_mol": {"ωB97M-V": 25.5, "PBE0-D3(BJ)": 28.9, "r²SCAN-D4": 18.0, "LC-ωPBE-D3(BJ)": 26.4, "ωB97M-V in C-PCM": 29.4}, "energy_without_thermal_terms_by_ωB97M-V_kJ_per_mol": -34.8, "centre": "Si2", "centre's_charge": 1.95, "centre's_neighbours": [{"atoms": "Si2–O6", "group": "O(Si), which leaves", "length_ang": 1.652, "bond_order": 0.69, "charge": -1.02, "hydrogen_bonds_accepted": 0}, {"atoms": "Si2–O1", "group": "OH", "length_ang": 1.685, "bond_order": 0.65, "charge": -0.83, "hydrogen_bonds_accepted": 1, "angle_from_the_leaving_atom": 120}, {"atoms": "Si2–F3", "group": "F", "length_ang": 1.689, "bond_order": 0.52, "charge": -0.65, "hydrogen_bonds_accepted": 0, "angle_from_the_leaving_atom": 92}, {"atoms": "Si2–O4", "group": "O(Si)", "length_ang": 1.652, "bond_order": 0.7, "charge": -1.02, "hydrogen_bonds_accepted": 0, "angle_from_the_leaving_atom": 119}, {"atoms": "Si2–F8", "group": "F", "length_ang": 1.803, "bond_order": 0.4, "charge": -0.6, "hydrogen_bonds_accepted": 1, "angle_from_the_leaving_atom": 90}], "imaginary_modes_counted_as_real_per_cm": ["123i"]}, {"point": "saddle 2", "what": "Between the two ends of its descents, H24 moves from O11 to O6.", "unstable_mode_per_cm": "520i", "that_mode_mostly_changes": ["O11–H24", "O6–H24"], "free_energy_at_25_C_kJ_per_mol": {"ωB97M-V": 37.7, "PBE0-D3(BJ)": 33.3, "r²SCAN-D4": 24.4, "LC-ωPBE-D3(BJ)": 34.9, "ωB97M-V in C-PCM": 47.5}, "energy_without_thermal_terms_by_ωB97M-V_kJ_per_mol": -27.2, "centre": "Si2", "centre's_charge": 1.97, "centre's_neighbours": [{"atoms": "Si2–O6", "group": "OH(Si), which leaves", "length_ang": 1.81, "bond_order": 0.46, "charge": -0.9, "hydrogen_bonds_accepted": 0}, {"atoms": "Si2–O1", "group": "OH", "length_ang": 1.672, "bond_order": 0.69, "charge": -0.86, "hydrogen_bonds_accepted": 1, "angle_from_the_leaving_atom": 88}, {"atoms": "Si2–F3", "group": "F", "length_ang": 1.645, "bond_order": 0.58, "charge": -0.58, "hydrogen_bonds_accepted": 1, "angle_from_the_leaving_atom": 88}, {"atoms": "Si2–O4", "group": "O(Si)", "length_ang": 1.647, "bond_order": 0.69, "charge": -1.01, "hydrogen_bonds_accepted": 0, "angle_from_the_leaving_atom": 88}, {"atoms": "Si2–F8", "group": "F", "length_ang": 1.693, "bond_order": 0.53, "charge": -0.63, "hydrogen_bonds_accepted": 0, "angle_from_the_leaving_atom": 178}], "other_changing_bonds": [{"atoms": "O6–H24", "length_ang": 1.188, "bond_order": 0.42}, {"atoms": "O11–H24", "length_ang": 1.216, "bond_order": 0.4}]}, {"point": "intermediate 2", "what": "an adduct", "molecules": "Si₃H₈O₃F₂ + H₃PO₄ + 3 H₂O", "free_energy_at_25_C_kJ_per_mol": {"ωB97M-V": 30.1, "PBE0-D3(BJ)": 32.6, "r²SCAN-D4": 26.9, "LC-ωPBE-D3(BJ)": 30.2, "ωB97M-V in C-PCM": 31.7}, "energy_without_thermal_terms_by_ωB97M-V_kJ_per_mol": -38.2, "centre": "Si2", "centre's_charge": 1.98, "centre's_neighbours": [{"atoms": "Si2–O6", "group": "OH(Si), which leaves", "length_ang": 1.889, "bond_order": 0.39, "charge": -0.85, "hydrogen_bonds_accepted": 0}, {"atoms": "Si2–O1", "group": "OH", "length_ang": 1.654, "bond_order": 0.71, "charge": -0.87, "hydrogen_bonds_accepted": 1, "angle_from_the_leaving_atom": 87}, {"atoms": "Si2–F3", "group": "F", "length_ang": 1.681, "bond_order": 0.54, "charge": -0.62, "hydrogen_bonds_accepted": 0, "angle_from_the_leaving_atom": 178}, {"atoms": "Si2–O4", "group": "O(Si)", "length_ang": 1.643, "bond_order": 0.69, "charge": -1.01, "hydrogen_bonds_accepted": 0, "angle_from_the_leaving_atom": 85}, {"atoms": "Si2–F8", "group": "F", "length_ang": 1.627, "bond_order": 0.61, "charge": -0.59, "hydrogen_bonds_accepted": 0, "angle_from_the_leaving_atom": 87}]}, {"point": "saddle 3", "what": "Between the two ends of its descents, Si2–O6 breaks.", "unstable_mode_per_cm": "149i", "that_mode_mostly_changes": ["Si2–O6"], "free_energy_at_25_C_kJ_per_mol": {"ωB97M-V": 36.1, "PBE0-D3(BJ)": 40.6, "r²SCAN-D4": 34.8, "LC-ωPBE-D3(BJ)": 39.4, "ωB97M-V in C-PCM": 40.8}, "energy_without_thermal_terms_by_ωB97M-V_kJ_per_mol": -33.2, "centre": "Si2", "centre's_charge": 2.01, "centre's_neighbours": [{"atoms": "Si2–O6", "group": "OH(Si), which leaves", "length_ang": 2.222, "bond_order": 0.22, "charge": -0.86, "hydrogen_bonds_accepted": 0}, {"atoms": "Si2–O1", "group": "OH", "length_ang": 1.632, "bond_order": 0.74, "charge": -0.88, "hydrogen_bonds_accepted": 1, "angle_from_the_leaving_atom": 82}, {"atoms": "Si2–F3", "group": "F", "length_ang": 1.613, "bond_order": 0.61, "charge": -0.57, "hydrogen_bonds_accepted": 0, "angle_from_the_leaving_atom": 80}, {"atoms": "Si2–O4", "group": "O(Si)", "length_ang": 1.615, "bond_order": 0.74, "charge": -1.02, "hydrogen_bonds_accepted": 0, "angle_from_the_leaving_atom": 84}, {"atoms": "Si2–F8", "group": "F", "length_ang": 1.64, "bond_order": 0.58, "charge": -0.61, "hydrogen_bonds_accepted": 0, "angle_from_the_leaving_atom": 176}]}, {"point": "the products' complex", "molecules": "Si₂H₄O₂F₂ + H₃PO₄ + SiH₄O + 3 H₂O", "free_energy_at_25_C_kJ_per_mol": {"ωB97M-V": 19.0, "PBE0-D3(BJ)": 15.4, "r²SCAN-D4": 12.3, "LC-ωPBE-D3(BJ)": 20.4, "ωB97M-V in C-PCM": 24.6}, "energy_without_thermal_terms_by_ωB97M-V_kJ_per_mol": -48.4, "centre": "Si2", "centre's_charge": 2.06, "centre's_neighbours": [{"atoms": "Si2–O6", "group": "OH(Si), which leaves", "length_ang": 6.314, "bond_order": 0, "charge": -0.9, "hydrogen_bonds_accepted": 1}, {"atoms": "Si2–O1", "group": "OH", "length_ang": 1.602, "bond_order": 0.81, "charge": -0.92, "hydrogen_bonds_accepted": 1}, {"atoms": "Si2–F3", "group": "F", "length_ang": 1.602, "bond_order": 0.64, "charge": -0.58, "hydrogen_bonds_accepted": 0}, {"atoms": "Si2–O4", "group": "O(Si)", "length_ang": 1.594, "bond_order": 0.77, "charge": -1.01, "hydrogen_bonds_accepted": 0}, {"atoms": "Si2–F8", "group": "F", "length_ang": 1.6, "bond_order": 0.64, "charge": -0.58, "hydrogen_bonds_accepted": 0}]}], "barrier": {"at_25_C_kJ_per_mol": {"ωB97M-V": 37.8, "PBE0-D3(BJ)": 41.8, "r²SCAN-D4": 34.8, "LC-ωPBE-D3(BJ)": 40.1}, "range_over_the_methods_kJ_per_mol": 12.7, "that_range_as_percent_of_ωB97M-V's_barrier": 34, "by_ωB97M-V_it_runs": "from the separate reactants to saddle 1", "its_parts_by_ωB97M-V_kJ_per_mol": {"energy_in_a_vacuum": -34.7, "the_continuum": 15.2, "zero_point_energy": 0.3, "thermal_enthalpy": -0.6, "minus_T_times_entropy": 57.6}, "the_same_rise_by_the_structures'_B3LYP-D4_kJ_per_mol": 43.5}, "rates": [{"celsius": 25, "barrier_by_ωB97M-V_kJ_per_mol": 37.8, "log10_of_the_rate_per_second_with_1_mol_per_L_of_etchant_with_its_parts_together": {"ωB97M-V": 6.2, "PBE0-D3(BJ)": 5.5, "r²SCAN-D4": 6.7, "LC-ωPBE-D3(BJ)": 5.8, "ωB97M-V in C-PCM": 4.5}}, {"celsius": 80, "barrier_by_ωB97M-V_kJ_per_mol": 49.8, "log10_of_the_rate_per_second_with_1_mol_per_L_of_etchant_with_its_parts_together": {"ωB97M-V": 5.5, "PBE0-D3(BJ)": 5.1, "r²SCAN-D4": 6.1, "LC-ωPBE-D3(BJ)": 5.3, "ωB97M-V in C-PCM": 4.0}}, {"celsius": 160, "barrier_by_ωB97M-V_kJ_per_mol": 67.4, "log10_of_the_rate_per_second_with_1_mol_per_L_of_etchant_with_its_parts_together": {"ωB97M-V": 4.8, "PBE0-D3(BJ)": 4.7, "r²SCAN-D4": 5.5, "LC-ωPBE-D3(BJ)": 4.9, "ωB97M-V in C-PCM": 3.7}}], "net_reaction": {"about": "That bond's reaction with the neutral reagent, between separate molecules in the continuum with no explicit water, each at 1 mol/L but for water, which is pure. Against eight measured equilibria, ωB97M-V's net reactions are 28 kJ/mol (109%) too favourable for the four in which HF replaces a borate's OH, and 6 (47%) off on average for the rest. Against the NBS tables (Wagman et al., J. Phys. Chem. Ref. Data 11, Suppl. 2, 1982), ωB97M-V in SMD hydrates a lone HF 14 kJ/mol (43%) too weakly, and a water 4 kJ/mol (16%) too strongly, which by itself makes the side with HF too high.", "smiles": "F + O[Si](F)(O[SiH3])O[SiH3] >> O[SiH3] + O[Si](F)(F)O[SiH3]", "free_energy_at_25_C_kJ_per_mol": {"ωB97M-V": -22.4, "PBE0-D3(BJ)": -20.1, "r²SCAN-D4": -25.7, "LC-ωPBE-D3(BJ)": -18.1, "CCSD(T)": -21.5, "ωB97M-V in C-PCM": -19.5}, "energy_without_thermal_terms_by_ωB97M-V_kJ_per_mol": -17.9}, "other_saddles_or_held_points": {"about": "These are the structures' own B3LYP-D4 energies, with no thermal terms, above the reactants' complex. None is on the paths above.", "list": [{"between": ["intermediate 1", "an adduct"], "is_a_saddle": true, "energy_kJ_per_mol": 22.7, "changing_bonds_ang": ["O–H 1.20", "O–H 1.21"]}, {"between": ["the products' complex", "intermediate 1"], "is_a_saddle": true, "energy_kJ_per_mol": 31.9, "changing_bonds_ang": ["Si–O 2.28", "O–H 1.02", "O–H 1.54"]}]}, "starts_in_the_search": 10288, "doubts": ["Some of these results are doubtful; see the notes after them."], "series": ["Si(OSiH₃)–OSiH₃, with OH or F on the centre, in which what changes is the number of F groups on the centre", "Si(OSiH₃)(OH)F–OSiH₃ with each etchant"], "structures_ang": {"the separate cluster": ["O -0.036 1.935 1.683", "Si -0.696 0.693 0.876", "F -2.232 0.541 1.327", "O 0.033 -0.699 1.204", "Si 0.593 -2.206 0.819", "O -0.705 1.048 -0.687", "Si 0.006 1.162 -2.175", "H 0.151 1.854 2.631", "H -0.295 -3.216 1.436", "H 1.966 -2.336 1.355", "H 0.599 -2.362 -0.654", "H 0.377 2.574 -2.418", "H -0.974 0.709 -3.186", "H 1.213 0.304 -2.208"], "the reactants' complex": ["O 1.380 0.278 -1.523", "Si 2.225 0.076 -0.157", "F 3.768 0.361 -0.528", "O 1.825 1.182 0.927", "Si 1.458 1.959 2.329", "O 2.138 -1.433 0.378", "Si 2.137 -2.638 1.504", "F -0.931 -2.762 -0.111", "O -1.499 1.837 0.667", "P -2.094 0.407 0.864", "O -1.056 -0.654 1.033", "O -2.923 0.498 2.203", "O -3.123 0.112 -0.266", "O -0.452 2.268 -1.648", "O -0.212 -1.606 -2.453", "O -2.202 0.307 -2.608", "H 0.828 -0.472 -1.896", "H 0.915 3.294 2.001", "H 0.473 1.173 3.103", "H 2.702 2.111 3.122", "H 3.455 -2.660 2.183", "H 1.070 -2.394 2.499", "H 1.912 -3.921 0.805", "H 0.104 -2.196 -3.155", "H -1.075 2.048 -0.239", "H -1.007 -1.874 0.382", "H -3.600 1.198 2.237", "H 0.329 1.662 -1.665", "H -0.127 3.156 -1.863", "H -0.455 -2.180 -1.693", "H -1.539 -0.420 -2.682", "H -2.767 0.170 -1.250", "H -1.656 1.116 -2.501"], "saddle 1": ["O 1.295 0.766 -0.525", "Si 2.130 -0.263 0.455", "F 3.599 -0.133 -0.278", "O 2.541 0.296 1.922", "Si 1.850 0.640 3.384", "O 1.933 -1.864 0.251", "Si 0.919 -3.092 0.685", "F 0.173 -0.441 1.439", "O -1.046 1.741 -0.672", "P -2.155 0.650 -0.744", "O -1.939 -0.371 0.380", "O -3.529 1.340 -0.628", "O -2.194 -0.019 -2.137", "O 1.870 0.775 -3.137", "O -4.262 2.259 1.627", "O -0.095 -1.160 -2.949", "H 1.623 0.840 -1.460", "H 2.945 1.191 4.219", "H 0.790 1.665 3.258", "H 1.324 -0.578 4.039", "H 0.798 -3.197 2.157", "H -0.416 -2.936 0.068", "H 1.542 -4.334 0.166", "H -4.804 1.609 2.104", "H -0.091 1.376 -0.568", "H -0.954 -0.405 0.881", "H -3.802 1.705 0.299", "H 2.760 0.528 -3.437", "H 1.645 1.581 -3.629", "H -3.506 2.433 2.213", "H -0.239 -1.613 -3.795", "H -1.326 -0.491 -2.476", "H 0.620 -0.499 -3.113"], "intermediate 1": ["O 1.192 0.910 -0.465", "Si 1.942 -0.233 0.521", "F 3.351 -0.140 -0.405", "O 2.727 0.240 1.895", "Si 2.310 0.472 3.472", "O 1.766 -1.845 0.206", "Si 0.762 -3.078 0.625", "F 0.400 -0.256 1.456", "O -1.168 1.532 -0.755", "P -2.207 0.404 -0.630", "O -2.069 -0.272 0.774", "O -3.639 0.953 -0.734", "O -2.074 -0.629 -1.761", "O 1.832 1.026 -3.085", "O -4.581 2.380 1.131", "O 0.092 -1.110 -2.895", "H 1.603 1.045 -1.354", "H 3.555 0.833 4.192", "H 1.335 1.580 3.619", "H 1.750 -0.763 4.072", "H 0.703 -3.244 2.098", "H -0.607 -2.859 0.103", "H 1.315 -4.314 0.022", "H -4.843 1.836 1.892", "H -0.135 1.268 -0.596", "H -1.127 -0.316 1.114", "H -4.001 1.534 0.047", "H 2.717 0.826 -3.429", "H 1.534 1.808 -3.577", "H -3.917 2.997 1.481", "H -0.080 -1.454 -3.786", "H -1.138 -0.796 -2.231", "H 0.698 -0.338 -3.017"], "saddle 2": ["O -0.613 1.713 1.357", "Si 0.973 1.743 0.830", "F 1.919 0.502 1.352", "O 1.563 2.827 -0.262", "Si 2.312 4.300 -0.253", "O 0.476 0.707 -0.568", "Si 0.582 1.123 -2.194", "F 1.464 2.678 2.154", "O -2.407 -0.144 0.871", "P -1.769 -1.582 0.736", "O -0.447 -1.450 -0.043", "O -1.442 -2.119 2.178", "O -2.793 -2.490 0.122", "O 0.005 -3.071 -2.204", "O -2.332 -3.934 -1.834", "O 0.716 -1.197 3.313", "H -0.769 2.166 2.200", "H 1.463 5.312 0.418", "H 2.514 4.679 -1.670", "H 3.623 4.213 0.432", "H 1.990 1.271 -2.618", "H -0.026 -0.028 -2.901", "H -0.195 2.347 -2.478", "H 0.017 -0.357 -0.308", "H -1.754 0.594 1.076", "H -0.036 -2.448 -1.438", "H -0.612 -1.734 2.617", "H 0.077 -2.506 -2.989", "H -2.319 -4.870 -1.566", "H -2.562 -3.341 -0.978", "H -1.355 -3.653 -2.082", "H 1.222 -0.655 2.679", "H 0.513 -0.597 4.048"], "intermediate 2": ["O 0.027 0.894 0.918", "Si 1.387 1.099 -0.001", "F 2.174 2.040 1.147", "O 1.475 2.230 -1.188", "Si 1.997 3.787 -1.380", "O 0.557 0.017 -1.307", "Si 0.008 0.519 -2.828", "F 2.537 -0.049 0.079", "O -1.916 -0.791 0.662", "P -1.320 -2.237 0.496", "O -0.109 -2.212 -0.393", "O -1.045 -2.844 1.907", "O -2.485 -3.130 -0.024", "O 0.080 1.099 3.599", "O -2.984 -2.877 -2.548", "O 0.684 -1.612 3.347", "H 0.088 1.122 1.880", "H 1.294 4.688 -0.437", "H 1.679 4.172 -2.773", "H 3.459 3.873 -1.157", "H -0.909 1.666 -2.684", "H 1.152 0.837 -3.703", "H -0.725 -0.658 -3.347", "H 0.296 -0.940 -0.976", "H -1.200 -0.075 0.747", "H 0.735 1.651 4.056", "H -0.350 -2.342 2.476", "H -0.769 1.302 4.024", "H -2.778 -3.692 -3.033", "H -2.686 -3.039 -1.021", "H -2.384 -2.209 -2.920", "H 1.554 -1.636 2.919", "H 0.479 -0.655 3.463"], "saddle 3": ["O -0.535 1.409 0.782", "Si 0.931 2.052 0.465", "F 1.010 3.068 -0.785", "O 2.298 1.278 0.840", "Si 3.508 0.328 0.229", "O 0.861 0.613 -1.227", "Si 0.577 0.976 -2.834", "F 0.964 3.197 1.638", "O -2.040 -0.517 -0.140", "P -1.268 -1.888 -0.014", "O 0.157 -1.735 -0.443", "O -1.433 -2.437 1.440", "O -2.106 -2.910 -0.841", "O -1.481 1.452 3.267", "O -1.989 -2.547 -3.403", "O -0.246 -1.053 3.250", "H -0.901 1.555 1.698", "H 3.944 0.835 -1.091", "H 3.059 -1.076 0.118", "H 4.630 0.414 1.192", "H 0.373 -0.309 -3.546", "H -0.635 1.817 -2.966", "H 1.753 1.688 -3.377", "H 0.613 -0.323 -0.924", "H -1.483 0.270 0.151", "H -2.447 1.449 3.358", "H -0.952 -1.889 2.163", "H -1.163 2.122 3.893", "H -1.193 -2.028 -3.612", "H -2.071 -2.770 -1.850", "H -2.728 -2.001 -3.717", "H -0.673 -0.167 3.313", "H 0.667 -0.874 2.974"], "the products' complex": ["O -2.421 0.781 -1.734", "Si -1.485 0.274 -2.930", "F -2.009 0.906 -4.304", "O 0.070 0.607 -2.809", "Si 1.456 0.829 -1.927", "O 1.923 0.660 2.372", "Si 2.717 1.991 1.787", "F -1.714 -1.294 -3.153", "O -0.186 -1.438 -0.534", "P -0.632 -1.536 0.989", "O -2.061 -2.145 1.045", "O -0.490 -0.166 1.565", "O 0.220 -2.631 1.693", "O -1.573 1.993 0.351", "O 2.615 -1.972 2.274", "O -3.925 -0.971 -0.229", "H -2.058 1.312 -0.935", "H 1.100 1.260 -0.565", "H 2.242 -0.421 -1.911", "H 2.224 1.896 -2.607", "H 1.758 3.076 1.469", "H 3.654 2.427 2.849", "H 3.497 1.658 0.568", "H -2.812 -1.664 0.520", "H -0.192 -2.278 -1.025", "H -0.859 2.625 0.170", "H 1.015 0.424 2.037", "H -1.143 1.245 0.837", "H 3.228 -2.137 1.540", "H 1.201 -2.385 1.906", "H 2.529 -0.988 2.330", "H -4.409 -1.596 -0.792", "H -3.482 -0.345 -0.849"]}, "notes_on_the_results": {"doubts": ["For intermediate 1: a further imaginary mode of 123i cm⁻¹ remained, though it was pushed along that mode and relaxed again."]}, "run_times": ["search by a learned potential (OrbMol-v2) plus a model of solvation (33 atoms): 987 s on 32 vCPUs (AMD EPYC).", "convergence of saddles, with the descents to their ends, by B3LYP-D4 in C-PCM water, in PySCF, 6 runs (33 atoms): 724 to 2,652 s each on 16 vCPUs (AMD EPYC, Intel Xeon).", "relaxation of the lowest candidates by B3LYP-D4 in C-PCM water, in PySCF, 8 runs (33 atoms): 252 to 1,087 s each on 16 vCPUs (AMD EPYC, Intel Xeon).", "vibrations by B3LYP-D4 in C-PCM water, in PySCF, 10 runs (33 atoms): 1,205 to 2,501 s each on 32 vCPUs (AMD EPYC, Intel Xeon).", "def2-TZVPD single points in PySCF, in four functionals in SMD water, and in ωB97M-V also in C-PCM and a vacuum, 13 runs (33 atoms): 995 to 1,657 s each on 8 vCPUs (AMD EPYC, Intel Xeon).", "search by a learned potential (OrbMol-v2) plus a model of solvation, 2 runs (14 to 19 atoms): 109 to 689 s each on 16 vCPUs (AMD EPYC, Intel Xeon).", "relaxation of the lowest candidates by B3LYP-D4 in C-PCM water, in PySCF, 4 runs (2 to 14 atoms): 12 to 327 s each on 4 vCPUs (AMD EPYC).", "vibrations by B3LYP-D4 in C-PCM water, in PySCF, 2 runs (14 to 19 atoms): 130 to 299 s each on 16 vCPUs (AMD EPYC).", "relaxation of the lowest candidates by B3LYP-D4 in C-PCM water, in PySCF (19 atoms): 320 s on 8 vCPUs (AMD EPYC).", "search by a learned potential (OrbMol-v2) plus a model of solvation, 3 runs (2 to 10 atoms): 11 to 237 s each on 4 vCPUs (AMD EPYC, Intel Xeon).", "vibrations by B3LYP-D4 in C-PCM water, in PySCF, 3 runs (2 to 10 atoms): 7 to 150 s each on 4 vCPUs (AMD EPYC, Intel Xeon).", "def2-TZVPD single points in PySCF, in four functionals in SMD water, and in ωB97M-V also in C-PCM and a vacuum, 5 runs (2 to 19 atoms): 11 to 360 s each on 4 vCPUs (AMD EPYC, Intel Xeon)."]}